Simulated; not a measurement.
{"step": "Mo(CO)(NO)* → Mo(CO)* + NO*", "face": "Mo(321)", "about": "Part of a network of reactions for the thermal atomic layer deposition of Mo on itself. The slab was cut from the crystal at rev-vdW-DF2's lattice (a = 3.149 Å), and is 8.2 Å thick, with its lowest 45% of atoms held. It has narrow (110) terraces, between close-packed steps. In rev-vdW-DF2's tests of this slab with Cl, CO and an adatom, a finer k-mesh than the energies' moved an energy of adsorption by up to 0.02 eV (0.9%), a wider cell (where the site was the same) by 0.010 eV (0.5%), and more held layers by 0.007 eV (0.4%), where the percentages are of those energies' mean size.", "method": "Plane-wave PAW DFT in our DFT code. rev-vdW-DF2 made the structures and vibrations, from starts that learned potentials proposed, and r²SCAN+rVV10, optB88-vdW and RPBE are single points on those structures. optB88-vdW is close kin to rev-vdW-DF2, so their agreement shows little, and RPBE has no dispersion, so it binds large fragments too weakly. A star marks what is adsorbed. Each fragment is alone in its cell on a clean face, where a film that grows is crowded and rough. Energies are electronic, with no zero-point energy unless they say so. The slab is Mo66, with its lowest 30 atoms held, in a cell of 1.11 nm² by 22.5 Å, with a dipole correction. Its k-mesh is 2×2 shifted for structures and 3×3 for energies, which are extrapolated from a Gaussian smearing of 0.2 eV. Each energy had a search for lower electronic states. rev-vdW-DF2's also tested for a magnet, and the other methods have spin only where it found one. Wavenumbers are with the slab held still, so by the reduced mass the stretch of a bond to one of its atoms is too low, by up to about half where that atom is much the lighter. Reactants and products are each at their lowest found, and apart, from runs that aren't among those timed here. Atoms count as bonded within 1.22 times the sum of their covalent radii plus 0.1 Å, and hollows of different stacking aren't told apart.", "search": "The learned potential PET-MAD began 18 scans and 40 guesses with the bonds half made, and refined the lowest, which it also tried at 24 other places. Another learned potential climbed from 32 copies of the lowest tops. DFT tried 3 of the lowest paths, and a lower one may exist. Moves between sites and conformers are taken to be faster than the step. One calculator jumped between all these structures, which is the likely cause of any warning on its trajectory's energy.", "known_errors": ["Against 15 barriers of small molecules on Ru, Rh, Ir and NiAl, derived from measurements (three are those of functionals that match molecular beams, one of them RPBE), the mean absolute error was 0.41 eV (46% of the mean size) in rev-vdW-DF2, 0.50 (55%) in r²SCAN+rVV10, 0.35 (39%) in optB88-vdW and 0.16 (18%) in RPBE. On average rev-vdW-DF2 put the 7 from the gas 0.56 eV (77%) too low, the 5 splittings on the surface 0.29 eV (31%) too low and the 3 recombinations 0.28 eV (22%) too high. In rev-vdW-DF2, 29 differences between them of over 0.2 eV (0.87 on average) were 58% off, and 86% had the right sign. So rev-vdW-DF2 missed our pass mark (0.2 eV and 25%, with differences under 50% off and 85% right in sign). RPBE met it. Trends between faces are barely tested. No measured case had a halogen, a precursor or a large ligand, or was on Mo or a silicide.", "In all 26 whole reactions that were checked against tabulated enthalpies (of metal halides, carbonyls and RuO₄), all four methods put the way from the gaseous precursor to the film too far uphill, by a mean 1.6 to 1.9 eV a molecule (47% to 57% of the mean size). Their spread doesn't show this error, and how it's shared among the steps is unknown.", "A random 162 steps were searched again on PET-MAD alone, about three times as hard and from another seed. In rev-vdW-DF2 its top was over 0.1 eV lower (about 14% of a typical barrier) in 24, and that much higher in 11. Only 10 of the lower ones were converged saddles that lead to the products, and those were at most 0.5 eV lower.", "As a test of the program alone, VASP made r²SCAN+rVV10 single points on the same structures for 1099 steps of smaller fragments without spin. Its barriers differed from our DFT code's by a mean 0.004 eV (0.6% of their mean size), and by at most 0.03."], "outcome": "The top is a saddle that was converged on DFT's forces, with a negative curvature along its mode. DFT relaxations from its two sides gave the structures before and after it. Those could stop at 0.05 eV/Å, so either may be a shelf and no true minimum.", "top_above_the_reactants_eV": {"rev-vdW-DF2": 0.65, "r²SCAN+rVV10": 0.63, "optB88-vdW": 0.7, "RPBE": 0.73, "range": "0.10 eV, 15% of their mean size (0.07 eV without RPBE)"}, "reaction_energy_eV": {"rev-vdW-DF2": 0.38, "r²SCAN+rVV10": 0.34, "optB88-vdW": 0.45, "RPBE": 0.54, "range": "0.20 eV, 47% of their mean size (0.11 eV without RPBE)", "signs": "agree"}, "rates": {"about": "By transition-state theory, at kT/h over the highest in free energy of the top and the two sides, with no tunnelling, diffusion or count of equivalent paths. Where two fragments meet, a constant is per site, and is to be multiplied by both coverages. The adsorbate's atoms vibrate harmonically on a rigid slab, with imaginary modes and those under 50 cm⁻¹ raised to that, which understates the entropy of what is loosely bound.", "°C": [200, 300, 400], "forward": {"rev-vdW-DF2_zero_point_change_to_the_top_eV": -0.03, "rev-vdW-DF2_prefactor_over_the_top_at_300_°C_per_s": "9.1e+12", "log10_rate_constant_per_s": {"rev-vdW-DF2": [6.3, 7.5, 8.4], "r²SCAN+rVV10": [6.5, 7.7, 8.5], "optB88-vdW": [5.8, 7.1, 8.0], "RPBE": [5.5, 6.9, 7.8], "range": [1.0, 0.8, 0.7], "range_without_RPBE": [0.7, 0.6, 0.5]}}, "backward": {"rev-vdW-DF2_zero_point_change_to_the_top_eV": -0.02, "rev-vdW-DF2_prefactor_over_the_top_at_300_°C_per_s": "8.8e+12", "log10_rate_constant_per_s": {"rev-vdW-DF2": [10.2, 10.7, 11.1], "r²SCAN+rVV10": [10.0, 10.5, 10.9], "optB88-vdW": [10.5, 10.9, 11.2], "RPBE": [11.1, 11.4, 11.7], "range": [1.1, 0.9, 0.8], "range_without_RPBE": [0.5, 0.4, 0.3]}}}, "in_rev-vdW-DF2": {"apart": {"Mo(CO)(NO)*": "Mo to 6 Mo; C to 3 Mo; O to 2 Mo; N to 2 Mo; O to 1 Mo", "Mo(CO)*": "Mo to 6 Mo; C to 4 Mo; O to 3 Mo", "NO*": "N to 3 Mo; O to 1 Mo"}, "along_the_path": {"before": {"eV_against_the_top_on_the_structures_mesh": -0.5, "parting_Mo1–N4_Å": 2.02, "bonded": "Mo to 6 Mo; C to 4 Mo; O to 3 Mo; N to 1 Mo; O to 1 Mo"}, "top": {"eV_against_the_top_on_the_structures_mesh": 0.0, "parting_Mo1–N4_Å": 2.68, "bonded": "Mo to 6 Mo; C to 4 Mo; O to 3 Mo; N to 2 Mo; O to 1 Mo"}, "after": {"eV_against_the_top_on_the_structures_mesh": -0.14, "parting_Mo1–N4_Å": 3.36, "bonded": "Mo to 6 Mo; C to 4 Mo; O to 3 Mo; N to 2 Mo; O to 1 Mo"}}, "at_the_top": {"bonds_to_the_slab_Å": {"Mo1–Mo(s)": [2.55, 2.59, 2.63, 2.99, 3.03, 3.03], "C2–Mo(s)": [2.15, 2.34, 2.4, 2.41], "O3–Mo(s)": [2.15, 2.42, 2.43], "N4–Mo(s)": [1.9, 2.33], "O5–Mo(s)": [2.06]}, "own_bonds_Å": {"Mo1–C2": 2.11, "C2–O3": 1.4, "N4–O5": 1.33}, "bader_charge_e": -2.18, "bader_charges_e": {"Mo1": 0.39, "C2": -0.38, "O3": -1.07, "N4": -0.53, "O5": -0.58}, "work_function_eV": {"clean": 4.45, "with_it": 4.7}, "d_band_centre_of_the_bonded_atoms_when_clean_eV": -0.19, "largest_move_of_a_slab_atom_Å": 0.21, "wavenumbers_cm-1": "167i 117 135 155 181 185 239 283 335 365 409 442 491 872 1050", "structure_Å": "Mo1 0.00 0.00 0.80; C2 -1.47 1.46 0.38; O3 -2.76 1.53 0.90; N4 0.20 -2.56 1.57; O5 1.21 -3.28 2.03; Mo(s) 1.12 -1.55 -1.50; Mo(s) -0.92 0.28 -1.57; Mo(s) 0.01 2.70 -0.59; Mo(s) 2.01 0.86 -0.68; Mo(s) -0.95 -2.30 0.08; Mo(s) -2.89 -0.43 0.02; Mo(s) -2.87 2.22 -1.43; Mo(s) -5.01 1.47 0.01; Mo(s) 1.15 -4.16 0.17"}}, "run_times": ["a search for a fragment's poses with the learned potential PET-MAD (71 atoms): 977 s on 16 vCPUs (Intel Xeon).", "a search for a step's saddles with the learned potential PET-MAD (71 atoms): 1,763 s on 16 vCPUs (Intel Xeon).", "rev-vdW-DF2 search for a saddle and its ends in our DFT code, with the learned potential PET-MAD choosing the steps, 2 runs (71 atoms): 549 to 1,685 s each on 16 vCPUs (AMD EPYC, Intel Xeon).", "rev-vdW-DF2 relaxation of a slab in our DFT code (66 atoms): 29 s on 16 vCPUs (AMD EPYC).", "rev-vdW-DF2 single point on a slab in our DFT code, with a search for lower electronic states, 3 runs (66 to 71 atoms): 15 to 740 s each on 16 vCPUs (AMD EPYC, Intel Xeon).", "r²SCAN+rVV10 single point on a slab in our DFT code, with a search for lower electronic states, 2 runs (66 to 71 atoms): 109 to 395 s each on 16 vCPUs (AMD EPYC, Intel Xeon).", "optB88-vdW single point on a slab in our DFT code, with a search for lower electronic states, 2 runs (66 to 71 atoms): 31 to 51 s each on 16 vCPUs (AMD EPYC).", "RPBE single point on a slab in our DFT code, with a search for lower electronic states, 2 runs (66 to 71 atoms): 29 to 36 s each on 16 vCPUs (AMD EPYC).", "searches for saddles and their ends with a learned potential, and not DFT (71 atoms): 43 s on one shared H100.", "rev-vdW-DF2 force constants of an adsorbate by finite differences in our DFT code (71 atoms): 368 s on 16 vCPUs (AMD EPYC)."]}